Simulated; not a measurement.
{"formula": "SrPtGaAl2", "space_group": "I4mm", "property": "orbital make-up of the electronic states", "method": {"name": "r²SCAN, with Löwdin's projections of the states", "program": "our DFT code", "known_error": "In our tests on 61 crystals, our DFT code and VASP agreed within 0.05 eV on a centre and 1 point on a share nine times in ten, but another choice of orbitals often changes a share by 10 to 60% of itself, and typically moves a centre by 0.1 eV, or by 0.3 for an early metal's d and 0.7 for a metal's p."}, "notes": ["Our DFT code projects the states on free atoms' orbitals, made orthogonal by Löwdin's method, and our own script averages over energy, so counts and shares are approximate.", "A shell's centre is the mean energy of the middle 80% of its filled states, over all its element's atoms, and its marks are the means around their 10% and 90% points. Its count includes its share of the bonds, so a formally empty shell has one too.", "Energies are from the Fermi level, and states are counted down to −12 eV, or −17 for Ga 4s, Ga 4p and Al 3p. A shell may have gaps between its marks, so its centre is a mean and needn't be a level. Weight in a distant band can pull a mark far out, and the centre too.", "Densities of states are of both spins, and are converged to about 5%, except beside narrow peaks and in dips. Those at the Fermi level are averaged over about 0.1 eV, so beside a steep edge they take in its tail.", "The rest of the states lies in shells that aren't named, such as most elements' outer s, or in no orbital, as between the atoms. Most metals' empty p shells aren't projected on, so their neighbours' counts and shares take in part of that weight.", "The empty d shell of Sr is projected on for the shares, and not for the counts.", "The d shell of Sr is wide enough to take in part of the neighbours' states, so its weight at the Fermi level can be too high.", "These states are calculated without spin–orbit coupling, which would split Pt 5d."], "values": {"filled_shells": {"Pt 5d": {"electrons_per_atom": 9.1, "centre_eV": -3.78, "lower_mark_eV": -5.0, "upper_mark_eV": -2.2}, "Ga 4s": {"electrons_per_atom": 1.2, "centre_eV": -6.27, "lower_mark_eV": -8.8, "upper_mark_eV": -2.2}, "Ga 4p": {"electrons_per_atom": 2.6, "centre_eV": -2.41, "lower_mark_eV": -6.1, "upper_mark_eV": -0.4}, "Al 3p": {"electrons_per_atom": 2.2, "centre_eV": -3.35, "lower_mark_eV": -7.5, "upper_mark_eV": -0.5}}, "states_at_the_fermi_level_per_eV_per_atom": 0.36, "mean_states_per_eV_per_atom_in_ranges_from_the_fermi_level": {"−1.5 to 0 eV": 0.46, "−0.3 to 0 eV": 0.38, "0 to 0.3 eV": 0.35, "0 to 1.5 eV": 0.32}, "shares_at_the_fermi_level_percent": {"Al 3p": 34, "Ga 4p": 21, "Sr 4d": 20, "Pt 5d": 12, "Ga 4s": 2, "the rest": 12}, "states_at_the_fermi_level_per_eV_per_atom_of_its_element": {"Sr 4d": 0.36, "Pt 5d": 0.21, "Ga 4s": 0.03, "Ga 4p": 0.39, "Al 3p": 0.3}}, "structure": {"cell": {"a": 4.303, "c": 10.971}, "sites": [["Sr", "2a", 0, 0, 0], ["Pt", "2a", 0, 0, 0.3679], ["Ga", "2a", 0, 0, 0.6026], ["Al", "4b", 0, 0.5, 0.2499]], "relaxed_in": "r²SCAN", "starting_structure": "a calculated one from the Open Quantum Materials Database"}, "ground_state": {"method": "r²SCAN", "program": "our DFT code", "energy_above_hull_meV_per_atom": 36, "magnetic_order": "none"}, "notes_on_the_results": {"notes": ["Within 1.5 eV of the Fermi level the density of states, per eV and atom and averaged over about 0.1 eV, is highest (0.56) at −0.45 eV. Within 1.5 eV of the Fermi level it is lowest (0.21) at +1.45 eV."]}, "run_times": {"this_property": ["Our DFT code, r²SCAN single point with density of states, 2 runs (5 atoms, 9×9×9 k-mesh, 16×16×16 k-mesh for the density of states): 40 to 50 s each on 4 vCPUs (AMD EPYC).", "Of these, the runs added for the analysis of the shells (methods run: r²SCAN) used 2.7 vCPU-minutes.", "Of these, the runs added for the analysis of the Fermi level (methods run: r²SCAN) used 3.3 vCPU-minutes.", "A calculation may also rest on runs that weren't added for it."]}}